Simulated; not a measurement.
{"formula": "ScCoPtGa", "space_group": "F-43m", "property": "plasma frequency and Fermi velocity", "method": {"name": "r²SCAN", "program": "The DFT code and BoltzTraP2 26.3.1", "known_error": "In our tests on 28 metals, its plasma frequencies missed the measured ones by 13% in the median and were mostly too high, most of all in the magnets Fe and FeSn, at 1.7 and 2.6 times the measured."}, "notes": ["BoltzTraP2 interpolated the bands from 168 irreducible k-points. The sums over the Fermi surface are at 300 K, without spin–orbit coupling, averaged over magnetic domains. The plasma frequency is Drude's, unscreened. All electrons are taken to have one mean free path λ, which isn't calculated. Correlations that make electrons heavier are left out.", "These are the figures of the magnetic order that is given, and can change much with that order.", "The remaining notes are on the crystal's structure and ground state.", "r²SCAN puts the magnetic metals Cr, Fe and Co too low in energy beside many of their compounds, so one that has been made can seem unstable, most of all where that element is among its competing phases.", "r²SCAN can give a metal moments that are too large, or that the real one lacks, and can choose the wrong order."], "caution": "The crystal's structure or ground state is in some doubt; see the notes after the results.", "values": {"plasma_frequency_eV": 4.18, "rms_fermi_velocity_1e5_m_per_s": 6.25, "resistivity_times_mean_free_path_1e-16_ohm_m2": 17.9}, "structure": {"cell": {"a": 6.205}, "sites": [["Sc", "4a", 0, 0, 0], ["Co", "4c", 0.25, 0.25, 0.25], ["Pt", "4d", 0.75, 0.75, 0.75], ["Ga", "4b", 0.5, 0.5, 0.5]], "relaxed_in": "r²SCAN", "starting_structure": "a calculated one from the Open Quantum Materials Database"}, "ground_state": {"method": "r²SCAN", "program": "dft", "energy_above_hull_meV_per_atom": 89, "magnetic_order": "antiferromagnetic"}, "notes_on_the_results": {"notes": ["On their own k-mesh, these sums have 0.26 states per eV and atom at the Fermi level.", "The remaining notes are on the crystal's structure and ground state.", "In its magnetic order, a distortion strains the crystal by up to 0.2%, which is averaged out in the structure that is given."]}, "run_times": {"this_property": ["r²SCAN single point with band energies, 3 runs (8 atoms, 720 k-points, spin-polarised): from 13 s (bands at 75 k-points) to 44 s (bands at 320 k-points) on 16 vCPUs, summing to 73 s.", "BoltzTraP2, band interpolation and Boltzmann transport, 2 runs (8 atoms, 8 bands): 14 s (75 irreducible k-points) and 17 s (168 irreducible k-points) on 4 vCPUs (AMD EPYC).", "Together these used 22 vCPU-minutes."]}}